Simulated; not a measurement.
{"material": "amorphous SiO₂/largely crystalline HfO₂ with an oxide layer of Hg", "family": "dipole layers between amorphous silica and largely crystalline hafnia", "design": {"dopant": "Hg", "codopant": null, "share": 50}, "added_cations_1e14_per_cm2": {"Hg": 7.26}, "method": "Learned potentials made this structure. NEP89 quenched the two films, and PET-MAD relaxed them, and then, with every mass set to 25 u, melted the middle of the stack at 5000 K, held it at 3200 K for 4.5 ps, cooled it to 1400 K in 9 ps and then to 100 K, and relaxed it. r²SCAN at 500 eV (PAW, Γ point, dipole correction) then relaxed it for up to 12 steps, towards 0.12 eV/Å. Atoms tagged 0 stayed where the potentials put them, and those tagged 2 moved as one body. The undoped stacks' and crystalline oxides' values were calculated beforehand in the DFT code, with the same PAW files. A threshold shift is the vacuum step of a blank, which is the same stack with a layer of HfO₂, less this stack's.", "check_against_measurements": "This method missed its check: for six elements, differences between mean shifts were 0.32 V off, where 0.25 was allowed and predicting no change gives 0.44. That supports a large change's direction, and not its size. The other quantities are unchecked. No measured shift was compared for Hg.", "limits": "There is no silicon channel, gate metal or fixed charge, and the layer was put at the interface by hand. The potentials have no explicit long-range electrostatics. PET-MAD's energies favour large dipoles more than r²SCAN's do, so it probably exaggerates differences between layers. The slab's free faces can set its gap. The melt's height is fixed by an assumed volume for each oxide, which the added thickness mostly repeats.", "note": "This is one small glass. Its step scatters from glass to glass by 0.6 to 1.2 V, depending on the layer, so only the mean of many is a prediction. A state's shares are as the DFT code divides it among the atoms, and another division would give other shares.", "zero_of_the_shifts": "The blank only adds HfO₂ to HfO₂, which should shift nothing, yet its vacuum step lies 0.26 ± 0.05 V from that of the stack with no layer, for an unknown cause. So the zero of these shifts is unsure by about that much, and those from the blank were mostly more negative than the measured ones.", "r2SCAN": {"vacuum_step_hafnia_less_silica_eV": 0.801, "slab_gap_eV": 0.415, "highest_filled_state_shares": {"O": 0.95, "Si": 0.0, "Hf": 0.05, "Hg": 0.0}, "lowest_empty_state_shares": {"O": 0.49, "Si": 0.03, "Hf": 0.0, "Hg": 0.47}, "threshold_shift_V": -2.578, "largest_force_left_eV_per_angstrom": 0.815, "dopants": {"Hg": {"effective_coordination_number": 2.56, "oxygen_bond_angstrom": 2.101, "share_of_its_oxygens_on_Si": 0.69, "share_of_its_oxygens_on_Hf": 0.31}}, "Si_O_Si_bridges": 41, "oxygens_on_one_Si": 14, "O_O_bonds": 0}, "structure_from_the_learned_potentials": {"cell_angstrom": [10.5, 10.5, 29.0], "elements": "O O Si O Si Si Si O O O O Si O O O O O O O Si O Si O Si O Si Si O O Si O Si O O O O O Si O O Si O Si Si O O Si O O O O Si Si O O O Si O Si O O O O O O O O Si O Si Si O O O O O Hf O O Hf Hf Hf O O Hf O O O O O Hf O O Hf Hf Hf Hf O O O O O Hf O Hf O O O Hf O O O O O O O Hf Hf Hf Hf Hf O Hf Hf O O O O O O Hf O O Hf O O O Hf O O Hf O O O Hg O Hg Hg O O Hg Hg O O O O Hg Hg Hg O", "tags": "1010111001001001011010101001001001000011101110100000010011100111011000101121211111112112222112121211112112212112222211111121211111112111122111111111111111111111", "positions_angstrom": [[3.704, 1.515, 9.92], [4.858, 1.587, 7.48], [4.998, 6.865, 9.37], [4.294, 5.002, 6.558], [1.395, 6.006, 16.103], [3.443, 2.372, 11.354], [5.893, 8.968, 14.503], [9.667, 4.363, 5.963], [8.791, 8.791, 8.106], [5.688, 2.303, 14.225], [9.619, 6.216, 7.626], [8.195, 3.984, 6.583], [6.223, 5.505, 12.533], [8.882, 0.385, 5.011], [7.023, 5.058, 6.227], [9.243, 5.089, 10.211], [2.601, 3.229, 5.747], [3.672, 1.377, 12.596], [6.827, 1.093, 10.883], [2.325, 1.642, 5.848], [6.63, 8.116, 13.277], [7.65, 1.052, 5.857], [3.483, 1.144, 15.216], [9.894, 7.629, 8.362], [5.782, 7.933, 10.23], [5.708, 5.776, 6.815], [1.197, 8.036, 6.087], [0.468, 6.004, 12.0], [0.794, 8.129, 7.684], [0.125, 5.529, 6.532], [4.499, 5.781, 10.462], [8.999, 10.402, 8.112], [2.305, 1.253, 7.451], [8.162, 7.102, 16.977], [0.942, 1.291, 5.105], [7.701, 0.554, 7.409], [5.988, 5.991, 8.403], [3.509, 1.893, 8.357], [8.838, 2.678, 10.571], [8.442, 6.876, 11.972], [5.508, 4.766, 11.247], [0.524, 9.231, 5.234], [7.27, 6.643, 13.079], [4.549, 1.176, 13.976], [9.869, 6.134, 18.803], [8.339, 3.732, 8.18], [8.971, 6.94, 15.568], [3.242, 3.494, 8.367], [4.696, 9.592, 6.923], [5.389, 7.23, 6.153], [7.774, 2.646, 5.804], [4.857, 0.524, 6.222], [4.173, 8.086, 6.831], [6.724, 4.231, 10.303], [3.883, 7.493, 8.325], [3.593, 0.827, 5.238], [8.216, 3.944, 9.786], [7.925, 6.199, 14.513], [9.69, 6.352, 11.079], [1.544, 5.079, 7.192], [6.196, 0.616, 5.324], [4.727, 2.838, 16.84], [5.782, 7.968, 17.899], [10.058, 7.49, 9.96], [0.556, 6.672, 5.466], [9.134, 0.298, 9.659], [4.578, 3.515, 11.592], [10.387, 0.167, 5.591], [2.803, 8.039, 5.97], [2.924, 4.26, 6.962], [8.448, 1.138, 10.887], [10.269, 0.291, 7.202], [4.984, 2.671, 20.776], [8.409, 0.892, 21.263], [6.087, 4.418, 22.165], [4.506, 6.032, 16.853], [1.812, 6.164, 23.142], [4.984, 6.174, 20.778], [1.804, 5.728, 17.68], [1.296, 6.148, 19.568], [6.438, 6.056, 17.734], [3.798, 1.064, 17.347], [10.297, 5.993, 15.829], [8.565, 7.865, 21.156], [9.497, 0.915, 22.92], [7.761, 4.387, 17.426], [3.097, 0.875, 19.378], [6.086, 0.917, 22.172], [8.283, 2.665, 23.266], [3.142, 7.916, 23.103], [6.975, 6.17, 21.547], [2.164, 7.375, 15.793], [7.017, 9.453, 15.57], [1.812, 9.661, 23.145], [4.068, 7.917, 21.231], [6.976, 2.666, 21.547], [1.414, 2.574, 19.436], [8.281, 6.16, 23.262], [7.413, 6.276, 19.498], [0.494, 4.318, 20.041], [0.509, 0.682, 19.206], [0.434, 8.16, 19.591], [9.499, 4.416, 22.907], [4.771, 9.902, 16.818], [6.51, 2.78, 17.881], [3.138, 0.914, 23.093], [0.061, 2.658, 22.203], [7.342, 9.352, 19.528], [6.976, 9.668, 21.55], [8.503, 4.518, 21.172], [2.486, 6.261, 21.275], [8.281, 9.662, 23.273], [0.06, 6.163, 22.206], [0.06, 9.661, 22.215], [6.085, 7.917, 22.174], [0.772, 4.411, 23.979], [4.083, 4.417, 21.246], [4.1, 0.916, 21.273], [6.687, 9.889, 17.604], [9.014, 4.34, 19.162], [3.606, 4.381, 17.57], [7.768, 1.295, 17.135], [9.498, 7.916, 22.915], [8.898, 7.946, 19.078], [3.14, 4.417, 23.091], [3.102, 7.894, 19.201], [7.497, 2.878, 19.611], [2.527, 9.63, 21.258], [2.3, 2.643, 17.648], [2.332, 9.789, 17.323], [3.91, 8.044, 16.899], [4.981, 9.66, 20.771], [0.772, 0.916, 23.989], [9.677, 0.903, 17.583], [9.632, 8.258, 14.89], [4.741, 8.016, 15.082], [10.051, 2.823, 18.299], [1.811, 2.663, 23.14], [0.771, 7.91, 23.987], [5.606, 0.997, 18.437], [1.838, 9.597, 19.31], [2.962, 4.429, 19.491], [9.101, 9.502, 17.757], [2.483, 2.576, 21.262], [2.432, 9.438, 10.558], [9.481, 3.482, 13.811], [7.618, 2.723, 13.913], [6.125, 9.795, 10.589], [1.42, 9.653, 13.234], [5.423, 4.467, 18.594], [1.692, 9.836, 15.249], [1.137, 7.744, 12.779], [9.097, 0.764, 12.309], [1.949, 2.926, 11.199], [5.26, 10.231, 13.703], [2.095, 4.643, 15.495], [0.406, 3.15, 12.436], [0.902, 2.932, 15.516], [9.152, 9.784, 13.672], [0.044, 1.083, 15.828]]}, "structure_after_r2SCAN": {"cell_angstrom": [10.5, 10.5, 29.0], "elements": "O O Si O Si Si Si O O O O Si O O O O O O O Si O Si O Si O Si Si O O Si O Si O O O O O Si O O Si O Si Si O O Si O O O O Si Si O O O Si O Si O O O O O O O O Si O Si Si O O O O O Hf O O Hf Hf Hf O O Hf O O O O O Hf O O Hf Hf Hf Hf O O O O O Hf O Hf O O O Hf O O O O O O O Hf Hf Hf Hf Hf O Hf Hf O O O O O O Hf O O Hf O O O Hf O O Hf O O O Hg O Hg Hg O O Hg Hg O O O O Hg Hg Hg O", "tags": "1010111001001001011010101001001001000011101110100000010011100111011000101121211111112112222112121211112112212112222211111121211111112111122111111111111111111111", "positions_angstrom": [[3.647, 1.423, 9.887], [4.858, 1.587, 7.48], [4.912, 6.779, 9.374], [4.294, 5.002, 6.558], [1.405, 5.753, 15.832], [3.328, 2.242, 11.306], [5.832, 8.811, 14.375], [9.667, 4.363, 5.963], [8.791, 8.791, 8.106], [5.598, 2.177, 14.011], [9.619, 6.216, 7.626], [8.195, 3.984, 6.583], [6.229, 5.366, 12.334], [8.882, 0.385, 5.011], [7.023, 5.058, 6.227], [8.92, 5.154, 10.149], [2.601, 3.229, 5.747], [3.588, 1.161, 12.468], [6.858, 1.024, 10.641], [2.325, 1.642, 5.848], [6.447, 7.974, 13.06], [7.65, 1.052, 5.857], [3.38, 0.93, 15.034], [9.894, 7.629, 8.362], [5.364, 7.932, 10.435], [5.708, 5.776, 6.815], [1.197, 8.036, 6.087], [0.211, 5.654, 11.966], [0.794, 8.129, 7.684], [0.125, 5.529, 6.532], [4.412, 5.634, 10.385], [8.999, 10.402, 8.112], [2.305, 1.253, 7.451], [8.219, 6.92, 16.746], [0.942, 1.291, 5.105], [7.701, 0.554, 7.409], [5.988, 5.991, 8.403], [3.509, 1.893, 8.357], [8.795, 2.666, 10.592], [8.372, 6.971, 11.851], [5.412, 4.58, 11.155], [0.524, 9.231, 5.234], [7.206, 6.555, 12.914], [4.485, 1.044, 13.85], [9.914, 5.899, 18.546], [8.339, 3.732, 8.18], [9.011, 6.741, 15.35], [3.242, 3.494, 8.367], [4.696, 9.592, 6.923], [5.389, 7.23, 6.153], [7.774, 2.646, 5.804], [4.857, 0.524, 6.222], [4.173, 8.086, 6.831], [6.532, 3.969, 10.15], [3.883, 7.493, 8.325], [3.593, 0.827, 5.238], [8.093, 3.864, 9.763], [7.89, 6.086, 14.307], [9.577, 6.301, 11.015], [1.544, 5.079, 7.192], [6.196, 0.616, 5.324], [4.772, 2.574, 16.611], [5.826, 7.773, 17.569], [10.118, 7.42, 9.951], [0.556, 6.672, 5.466], [9.224, 0.297, 9.646], [4.434, 3.403, 11.587], [10.387, 0.167, 5.591], [2.803, 8.039, 5.97], [2.924, 4.26, 6.962], [8.464, 1.094, 10.848], [10.269, 0.291, 7.202], [5.019, 2.429, 20.496], [8.424, 0.642, 20.996], [6.105, 4.174, 21.912], [4.521, 5.835, 16.598], [1.83, 5.92, 22.888], [5.018, 5.927, 20.503], [1.85, 5.517, 17.386], [1.344, 5.894, 19.314], [6.477, 5.816, 17.491], [3.871, 0.807, 17.174], [10.299, 5.743, 15.563], [8.586, 7.622, 20.892], [9.515, 0.671, 22.666], [7.783, 4.172, 17.141], [3.138, 0.646, 19.13], [6.103, 0.673, 21.919], [8.301, 2.421, 23.013], [3.16, 7.672, 22.85], [6.993, 5.926, 21.293], [2.1, 7.153, 15.42], [7.115, 9.209, 15.27], [1.83, 9.417, 22.892], [4.112, 7.664, 21.017], [6.994, 2.422, 21.294], [1.462, 2.331, 19.181], [8.299, 5.916, 23.009], [7.441, 6.052, 19.227], [0.527, 4.065, 19.763], [0.573, 0.419, 18.864], [0.476, 7.931, 19.314], [9.517, 4.172, 22.653], [4.893, 9.724, 16.44], [6.566, 2.549, 17.644], [3.156, 0.669, 22.839], [0.079, 2.414, 21.95], [7.348, 9.078, 19.264], [6.994, 9.423, 21.297], [8.529, 4.293, 20.911], [2.52, 6.021, 21.015], [8.299, 9.417, 23.019], [0.078, 5.919, 21.953], [0.077, 9.417, 21.962], [6.103, 7.673, 21.92], [0.79, 4.167, 23.726], [4.113, 4.174, 21.01], [4.139, 0.678, 21.046], [6.78, 9.687, 17.383], [9.066, 4.109, 18.916], [3.664, 4.152, 17.326], [7.822, 1.094, 16.823], [9.516, 7.672, 22.662], [8.951, 7.703, 18.846], [3.158, 4.173, 22.838], [3.16, 7.642, 18.911], [7.547, 2.651, 19.35], [2.57, 9.376, 21.005], [2.34, 2.412, 17.377], [2.483, 9.492, 17.11], [3.952, 7.852, 16.74], [5.007, 9.416, 20.509], [0.79, 0.672, 23.735], [9.736, 0.681, 17.297], [9.76, 8.003, 14.6], [4.626, 7.847, 14.791], [10.083, 2.576, 18.008], [1.829, 2.418, 22.886], [0.789, 7.666, 23.734], [5.685, 0.738, 18.213], [1.893, 9.338, 19.095], [2.99, 4.204, 19.216], [9.076, 9.312, 17.51], [2.521, 2.344, 21.0], [3.883, 8.588, 12.085], [9.396, 3.335, 13.881], [7.555, 2.547, 13.878], [6.138, 9.732, 10.488], [2.024, 9.05, 12.922], [5.464, 4.243, 18.32], [1.694, 9.614, 15.043], [1.223, 7.104, 12.966], [8.985, 0.676, 12.298], [1.829, 2.773, 11.204], [5.218, 10.089, 13.513], [2.098, 4.421, 15.159], [0.292, 3.028, 12.472], [1.033, 2.628, 15.321], [9.032, 9.626, 13.618], [0.127, 0.728, 15.504]]}, "run_times": ["melt and quench of 2 cells with the learned potential PET-MAD, 64 runs (160 atoms): 2,447 to 7,797 s each on 4 vCPUs (AMD EPYC, Intel Xeon).", "r²SCAN relaxation, 121 runs (160 atoms): 114 to 1,939 s each on 16 vCPUs (AMD EPYC, Intel Xeon).", "HSE06 single point, 3 runs (160 atoms): 553 to 1,151 s each on 16 vCPUs (AMD EPYC, Intel Xeon)."]}